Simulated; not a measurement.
{"formula": "Cs2CdVBr6", "space_group": "Fm-3m", "property": "altermagnetism and spin splitting", "method": {"name": "r²SCAN+U+rVV10 (U = 1 eV on V)", "program": "dft", "known_error": "Its classing of a given order agreed with a second analysis for all 137 antiferromagnets in our tests, so it is as sure as the calculated order and structure."}, "notes": ["The remaining notes are on the crystal's structure and ground state.", "In our tests on five chlorides and bromides, the gap in r²SCAN with a U was up to 1.5 eV too narrow.", "r²SCAN+U+rVV10 can choose the wrong magnetic order, or give one to a crystal that really has none."], "values": {"is_altermagnet": false, "largest_spin_moment_within_a_sphere_μB": 2.6}, "structure": {"cell": {"a": 10.813}, "sites": [["Cs", "8c", 0.25, 0.25, 0.25], ["Cd", "4a", 0, 0, 0], ["V", "4b", 0.5, 0.5, 0.5], ["Br", "24e", 0.2543, 0, 0]], "relaxed_in": "r²SCAN+U+rVV10 (U = 1 eV on V)", "starting_structure": "a calculated one from the Alexandria database"}, "ground_state": {"method": "r²SCAN+U+rVV10", "program": "dft", "energy_above_hull_meV_per_atom": 46, "magnetic_order": "antiferromagnetic"}, "notes_on_the_results": {"notes": ["In the calculated order, spins are opposed in 2/3 of the V–V pairs at 7.65 Å and in none at 10.81 Å. The real crystal's pattern can be another.", "It isn't an altermagnet, since a translation takes one spin's atoms to the other's, which makes the two spins' bands the same at every k-point. None of the orders that were searched is one.", "The remaining notes are on the crystal's structure and ground state.", "The spins lie 7.6 Å or more apart and hardly couple, so they would be paramagnetic at all but the lowest temperatures."]}}